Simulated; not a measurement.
{"formula": "NdCo2Si2", "space_group": "I4/mmm", "property": "electric field gradients and quadrupole couplings", "method": {"name": "r²SCAN", "program": "our DFT code", "known_error": "In our tests on 74 crystals, 83 quadrupole couplings of various elements lay typically 10% from the measured ones, and within 25% four times in five, though small ones can be far off."}, "notes": ["The gradients are for atoms at rest. Vzz is the tensor's principal value of largest size. A coupling is the size of eQVzz/h, for the isotope's tabulated quadrupole moment Q (Stone, IAEA, INDC(NDS)-0833, 2021).", "In our tests on five metals of lanthanides with 4f in the core, each relaxed in both codes, our DFT code's and VASP's gradients at atoms other than the lanthanide and Pt differed by up to a quarter, and small ones and their asymmetries by more.", "Any hyperfine field from the 4f moments of Nd is left out.", "The remaining notes are on the crystal's structure and ground state.", "Nd is calculated as trivalent, with its 4f electrons held in the core, so their moment and levels are left out. Its PAW file is pslibrary's, regenerated with an added f projector that was set by agreement with VASP.", "r²SCAN puts the magnetic metals Cr, Fe and Co too low in energy beside many of their compounds, so one that has been made can seem unstable, most of all where that element is among its competing phases."], "caution": "Some of these results are doubtful; see the notes after them.", "structure": {"cell": {"a": 3.91, "c": 10.004}, "sites": [["Nd", "2a", 0, 0, 0], ["Co", "4d", 0, 0.5, 0.25], ["Si", "4e", 0, 0, 0.3651]], "relaxed_in": "r²SCAN", "starting_structure": "a measured one from the Crystallography Open Database"}, "values": {"sites": {"Nd": {"Vzz_1e21_V_per_m2": null}, "Co": {"Vzz_1e21_V_per_m2": -4.46, "asymmetry": 0.0, "Vzz_axis": "along c", "isotope": "59Co", "quadrupole_coupling_size_MHz": 45.3, "highest_NQR_line_MHz": 9.71}, "Si": {"Vzz_1e21_V_per_m2": 2.91, "asymmetry": 0.0}}}, "ground_state": {"method": "r²SCAN", "program": "our DFT code", "energy_above_hull_meV_per_atom": 5, "magnetic_order_without_4f_moments": "none"}, "notes_on_the_results": {"notes": ["In 10²¹ V/m², Vzz comes out as −4.71 (asymmetry 0.00) at Nd. That isn't given as a value, since the 4f electrons are frozen as a round shell, which leaves out their own gradient.", "By Löwdin's projections, Co's d orbitals hold 7.99 electrons, and dxy + dx²−y² − (dxz + dyz)/2 − dz² is −0.16, with z along the axis of Vzz. These counts move charge from anions to cations, so they compare only between sites with like neighbours, and to about 0.03 electron. A positive imbalance makes Vzz more positive, but uneven p orbitals, which aren't counted, often outweigh it.", "At Si, a coarser mesh of k-points may change the gradient by up to a quarter, or by 0.04 × 10²¹ V/m² where it is small.", "The remaining notes are on the crystal's structure and ground state.", "The crystal lies 5 meV per atom above another structure of this formula, one from the Materials Project in space group I4/mmm, which starts out like this one and relaxes to a lower minimum."]}, "run_times": {"this_property": ["Our DFT code, r²SCAN single point with electric field gradients, 2 runs (5 atoms): 14 s (3,087 k-points) and 23 s (5,400 k-points) on 4 vCPUs (AMD EPYC).", "Our DFT code, r²SCAN single point (5 atoms, 1,125 k-points): 10 s on 4 vCPUs (AMD EPYC).", "Together these used 3.1 vCPU-minutes."]}}